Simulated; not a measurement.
{"formula": "Y2Si3O3N4", "space_group": "P-42_1m", "property": "refractive index and optical absorption", "method": {"name": "r²SCAN by independent particles, moved to HSE06's gap, without excitons, local fields, phonons or spin–orbit coupling", "program": "dft", "known_error": "In our tests on 54 crystals with direct gaps over 1.2 eV, it missed the refractive index measured below the gap by 3% on average, while Abbe numbers were about a quarter too high, and absorption near the edge was often only half the measured."}, "notes": ["The remaining notes are on the crystal's structure and ground state.", "The gap in r²SCAN is typically 20 to 30% too narrow, by our tests."], "values": {"refractive_index_at_long_wavelengths": 1.99, "electronic_permittivity": 3.97, "refractive_index_at_589_nm": 2.03, "birefringence_at_long_wavelengths": 0.003, "birefringence_at_589_nm": 0.001, "abbe_number": 40, "onset_of_direct_absorption_at_1_per_μm_eV": 4.83, "onset_above_band_gap_eV": 0.74, "onset_of_direct_absorption_at_10_per_μm_eV": 5.37, "direct_absorption_at_589_nm_per_μm": 0, "efficiency_of_an_ideal_solar_cell_0.5_μm_thick_by_direct_absorption_percent": 0.0}, "structure": {"cell": {"a": 7.591, "c": 4.903}, "sites": [["Y", "4e", 0.1702, 0.6702, 0.4965], ["Si", "2a", 0, 0, 0], ["Si", "4e", 0.3551, 0.8551, 0.0549], ["O", "2c", 0, 0.5, 0.8165], ["O", "4e", 0.3688, 0.8688, 0.7218], ["N", "8f", 0.0766, 0.1677, 0.7928]], "relaxed_in": "r²SCAN", "starting_structure": "a calculated one from the Materials Project"}, "ground_state": {"method": "r²SCAN", "program": "dft", "energy_above_hull_meV_per_atom": 26, "magnetic_order": "none"}, "notes_on_the_results": {"notes": ["Every transition is moved up by 0.85 eV, which makes the least direct gap 4.79 eV, as in HSE06. The band gap in HSE06 is 4.10 eV, and without phonons nothing is absorbed between the two.", "The transition across r²SCAN's least direct gap, at Γ, is weak: its Kane energy 2|p|²/m is 0.86 eV, as a mean over polarisations (1.3 across c and 0.00 along c). That is summed over the 2 transitions within about 0.03 eV of the lowest. The first transition at that point whose mean Kane energy is 1 eV or more lies 1.57 eV higher.", "Some polarisation reaches 1 per μm at 4.81 eV, and at 5.20 eV all of them do, a spread of 0.39 eV. By axis, it is first reached at 4.81 eV across c and 5.20 eV along c.", "Up to 12 eV, the mean ε₂, smoothed, has peaks of 0.92 at 5.5 eV, 6.7 at 8.3 eV and 4.6 at 10.1 eV.", "The onsets share the error of HSE06's gap. In our tests on crystals other than halides to which it gave 4 to 6 eV, HSE06 missed 14 measured band gaps by 0.4 eV on average, nearly always too narrow, and 28 edges of absorption by as much, either way."]}, "run_times": {"this_property": ["HSE06 single point (24 atoms, 16 k-points): 10 s on 16 vCPUs (AMD EPYC).", "r²SCAN single point with independent-particle optics, 2 runs (24 atoms, 54 k-points): 34 s (1 k-point for the optics, 59 empty bands) and 5.1 min (85 empty bands) on 4 vCPUs (Intel Xeon).", "Together these used 25 vCPU-minutes."]}}